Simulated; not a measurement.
{"formula": "LiCdCoF6", "space_group": "C2/c", "property": "orbital make-up of the electronic states", "method": {"name": "r²SCAN+U (U = 2.3 eV on Co), with Löwdin's projections of the states", "program": "our DFT code", "known_error": "In our tests on eleven compounds of Cr to Ni, VASP's U, which acts on other orbitals than our DFT code's, gave the d states 1 to 9 points more of the valence edge, in one made the lowest empty state another band's, and moved the d states' centre up by up to 0.4 eV and the anion's p down by up to 0.6 in the five where those were compared, while another choice of orbitals often changes a share by 10 to 60% of itself."}, "notes": ["Our DFT code projects the states on free atoms' orbitals, made orthogonal by Löwdin's method, and our own script averages over energy, so counts and shares are approximate.", "A shell's centre is the mean energy of the middle 80% of its filled states, over all its element's atoms, and its marks are the means around their 10% and 90% points. Its count includes its share of the bonds, so a formally empty shell has one too.", "What a shell has below the lowest energy that is counted, as in the 2s bands of N, O and F, is left out, so its count can be short.", "In our tests against measurement (in arXiv:1505.05245 and arXiv:2007.11150), r²SCAN put the d states of Zn and Cd 1.6 to 3.2 eV too high.", "Energies are from the valence-band top, and states are counted down to −12 eV, or −17 for Cd 4d. A shell may have gaps between its marks, so its centre is a mean and needn't be a level. Weight in a distant band can pull a mark far out, and the centre too.", "The U lowers the filled states of the shell that it acts on and raises the empty ones, so these figures depend on its size.", "The shares of the highest filled and the lowest empty state are means over any states that are degenerate with them. Those within 0.3 eV can differ, since a flatter band nearby can outweigh that state.", "The rest of the states lies in shells that aren't named, such as most elements' outer s, or in no orbital, as between the atoms. Most metals' empty p shells aren't projected on, so their neighbours' counts and shares take in part of that weight.", "The remaining notes are on the crystal's structure and ground state.", "In our tests on five chlorides and bromides, the gap in r²SCAN with a U was up to 1.5 eV too narrow. We have tested no fluoride, whose gap may be several eV too narrow.", "r²SCAN+U can choose the wrong magnetic order, or give one to a crystal that really has none.", "With a U, an order of the d orbitals can distort a crystal far more than it really does."], "caution": "The crystal's structure or ground state is in some doubt; see the notes after the results.", "structure": {"cell": {"a": 5.112, "b": 8.707, "c": 9.604, "beta": 90.04}, "sites": [["Li", "4e", 0, 0.3305, 0.25], ["Cd", "4a", 0, 0, 0], ["Co", "4e", 0, 0.6662, 0.25], ["F", "8f", 0.1451, 0.4938, 0.8618], ["F", "8f", 0.1698, 0.1846, 0.8625], ["F", "8f", 0.1853, 0.1737, 0.3622]], "relaxed_in": "r²SCAN+U (U = 2.3 eV on Co)", "starting_structure": "a calculated one from the Materials Project"}, "values": {"filled_shells": {"Cd 4d": {"electrons_per_atom": 10.0, "centre_eV": -4.93, "lower_mark_eV": -5.7, "upper_mark_eV": -2.4}, "Co 3d": {"electrons_per_atom": 6.6, "centre_eV": -4.41, "lower_mark_eV": -6.6, "upper_mark_eV": -0.5}, "F 2p": {"electrons_per_atom": 5.7, "centre_eV": -2.24, "lower_mark_eV": -4.6, "upper_mark_eV": -0.9}}, "shares_within_0.3_eV_of_the_valence_band_top_percent": {"F 2p": 60, "Co 3d": 34, "Cd 4d": 5, "the rest": 1}, "shares_within_0.3_eV_of_the_conduction_band_bottom_percent": {"Co 3d": 85, "F 2p": 13, "the rest": 1}, "shares_of_the_highest_filled_state_percent": {"F 2p": 61, "Co 3d": 32, "Cd 4d": 6, "the rest": 1}, "shares_of_the_lowest_empty_state_percent": {"Co 3d": 86, "F 2p": 12, "the rest": 2}}, "ground_state": {"method": "r²SCAN+U", "program": "our DFT code", "energy_above_hull_meV_per_atom": 9, "magnetic_order": "antiferromagnetic"}, "notes_on_the_results": {"notes": ["The remaining notes are on the crystal's structure and ground state.", "The crystal's relaxation began in space group P-31c with 18 atoms in the primitive cell, and didn't keep that symmetry.", "The electrons with a U may settle in several states, and this is the lowest that a search found in this cell."]}, "run_times": {"this_property": ["Our DFT code, r²SCAN+U single point with density of states (18 atoms, 108 k-points, 1,014-point k-mesh for the density of states, spin-polarised): 2.2 min on 16 vCPUs (AMD EPYC)."]}}